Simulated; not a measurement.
{"formula": "PtCu4Au2", "space_group": "I4/mmm", "property": "electric field gradients and quadrupole couplings", "method": {"name": "r²SCAN", "program": "dft", "known_error": "These runs use's own PAW data, which differ from the ground state's."}, "notes": ["The gradients are for atoms at rest. Vzz is the tensor's principal value of largest size. A coupling is the size of eQVzz/h, for the isotope's tabulated quadrupole moment Q (Stone, IAEA, INDC(NDS)-0833, 2021).", "Spin–orbit coupling is left out, which can move the gradients at and beside Pt and Au. In our tests it moved some heavy elements' by next to nothing, and Bi's in Bi₂Se₃ by over half.", "We haven't compared a gradient at Pt with measurement, so the known error doesn't cover it."], "caution": "Some of these results are doubtful; see the notes after them.", "structure": {"cell": {"a": 5.465, "c": 7.118}, "sites": [["Pt", "2a", 0, 0, 0], ["Cu", "8f", 0.25, 0.25, 0.25], ["Au", "4c", 0, 0.5, 0]], "relaxed_in": "r²SCAN", "starting_structure": "a calculated one from the Alexandria database"}, "values": {"sites": {"Pt": {"Vzz_1e21_V_per_m2": 8.73, "asymmetry": 0.0}, "Cu": {"Vzz_1e21_V_per_m2": 2.73, "asymmetry": 0.99, "isotope": "63Cu", "quadrupole_coupling_size_MHz": 14.5, "highest_NQR_line_MHz": 8.36}, "Au": {"Vzz_1e21_V_per_m2": -23.5, "asymmetry": 0.69, "Vzz_axis": "at right angles to c (towards a neighbouring Pt)", "isotope": "197Au", "quadrupole_coupling_size_MHz": 311, "highest_NQR_line_MHz": 167}}}, "ground_state": {"method": "r²SCAN", "program": "dft", "energy_above_hull_meV_per_atom": 91, "magnetic_order": "none"}, "notes_on_the_results": {"notes": ["By Löwdin's projections in the DFT code, Au's d orbitals hold 9.74 electrons, and dxy + dx²−y² − (dxz + dyz)/2 − dz² is +0.05, with z along the axis of Vzz. These counts move charge from anions to cations, so they compare only between sites with like neighbours, and to about 0.03 electron. A positive imbalance makes Vzz more positive, but uneven p orbitals, which aren't counted, often outweigh it.", "The gradient at Pt is what is left of large parts that cancel.", "The gradient at Au is less sure than the known error says. Those of linear gold(I) were 11 to 38% too small, and those of square-planar gold(III) up to 1.9 mm/s off, most of all where the measured one is near zero.", "At Pt and Cu, a coarser mesh of k-points may change the gradient by up to a quarter, or by 0.04 × 10²¹ V/m² where it is small.", "Where the asymmetry is near 1, Vzz's sign and axis say little."]}, "run_times": {"this_property": ["r²SCAN single point with electric field gradients (7 atoms, 16×16×16 k-mesh): 31 s on 4 vCPUs (Intel Xeon).", "r²SCAN single point with electric field gradients on a coarser k-mesh as a check (7 atoms, 12×12×12 k-mesh): 18 s on 4 vCPUs (Intel Xeon).", "r²SCAN single point (7 atoms, 10×10×10 k-mesh): 36 s on 4 vCPUs (Intel Xeon).", "Together these used 5.7 vCPU-minutes."]}}